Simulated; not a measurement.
{"material": "amorphous BeSrO₂ on 4H-SiC", "family": "amorphous insulators on GaN and silicon carbide", "design": {"channel": "4H-SiC", "host": "Sr", "guest": "Be", "share": 0.5, "nitrogen": 0}, "what": "one cell of amorphous BeSrO₂", "formula": "Be30Sr30O60", "method": "Quenched from the melt with the learned potential PET-MAD, which also gave the vibrations, and relaxed with its cell in r²SCAN (our DFT code). The gap with vibrations is from one snapshot, so its difference from the gap at rest is noisy. A gap is at Γ. It passes over one filled level for every 20 anions, and up to as many empty ones that are spread over fewer than ten atoms. The optical permittivity is from r²SCAN in VASP.", "check_against_measurements": {"summary": "Barriers for holes were compared with 18 photoemission values from three groups, mostly of simple oxides on GaN. A change of insulator within one group's values was 0.63 eV off, against 1.03 eV for predicting no change, but among the metal oxides alone it was hardly better than predicting no change. Barriers for electrons failed the same check (1.6 eV off, no better than no change), and oxynitrides, the interface's own dipole and the other properties are unchecked.", "properties": {"barrier for holes": {"bar": "missed, with an error in a change of 0.63 eV, where 0.5 was allowed and predicting no change gives 1.03", "least_change_taken_as_resolved": "0.65 eV"}}, "failed": {"barrier for electrons": "an error in a change of 1.63 eV, against a bar of 0.50 and 1.60 for predicting no change"}}, "known_limit": "Against 12 measured cases on GaN and SiC, ten of this method's conduction edges were within about 0.8 eV, as often high as low. MgO's was about 3 eV too low, and that of an oxide of Al and Ti 1.5 eV too high. So a change in the barrier for electrons between insulators was no better than predicting none.", "caveats": ["By our own rule, a cell is partly crystallised if its cations' strongest Bragg peak is over half a perfect crystal's. Glassy ones have 0.15 to 0.4 of it, and some lie between.", "The hybrid's gaps of these glasses can miss those of real films by about 2 eV either way. Silica's is 9.9 eV against a measured 8.9 (Afanas'ev and Stesmans, 2000), and MgO's barriers on GaN are 2.3 eV for holes and 0.1 for electrons, against a measured 1.2 and 2.8 (Supardan and colleagues, 2019)."], "quench_ps": 13.8, "partly_crystallised": false, "density_g_cm3": 3.687, "optical_permittivity_zz": 2.934, "gap_ev": {"r2scan": 3.483, "hse06": 4.487, "dielectric_dependent_pbe0": 6.038, "dielectric_dependent_pbe0_with_vibrations": 5.831}, "cations": {"Be": {"anions_around": 3.2, "median_bond_angstrom": 1.562}, "Sr": {"anions_around": 5.9, "median_bond_angstrom": 2.55}}, "largest_force_left_ev_angstrom": 0.036, "structure_from_learned_potential": {"lattice_angstrom": [[12.027, 0.0, 0.0], [0.0, 12.027, 0.0], [0.0, 0.0, 12.027]], "sites_fractional": [["Be", 0.481, 0.6338, 0.6278], ["O", 0.8436, 0.06, 0.2276], ["Be", 0.4318, 0.2012, 0.4016], ["O", 0.8348, 0.1854, 0.7035], ["O", 0.7438, 0.2879, 0.8844], ["O", 0.0107, 0.2496, 0.0106], ["O", 0.7412, 0.7065, 0.2246], ["Be", 0.6069, 0.2709, 0.5895], ["Sr", 0.5573, 0.4225, 0.419], ["Be", 0.108, 0.7012, 0.5017], ["O", 0.9099, 0.4336, 0.6055], ["Sr", 0.9321, 0.1104, 0.8705], ["O", 0.5083, 0.5158, 0.5938], ["O", 0.2226, 0.1703, 0.0325], ["Sr", 0.97, 0.5958, 0.7231], ["O", 0.545, 0.5941, 0.2536], ["O", 0.8554, 0.6377, 0.8851], ["O", 0.0334, 0.4203, 0.7862], ["O", 0.5278, 0.6982, 0.0523], ["O", 0.509, 0.2415, 0.5091], ["O", 0.9063, 0.3982, 0.3527], ["Sr", 0.8959, 0.4186, 0.9385], ["O", 0.954, 0.9436, 0.7493], ["O", 0.1409, 0.4973, 0.2417], ["O", 0.1517, 0.9482, 0.0028], ["Be", 0.6719, 0.0195, 0.9461], ["Sr", 0.9766, 0.8637, 0.4083], ["O", 0.3746, 0.7461, 0.8428], ["Be", 0.837, 0.0544, 0.3561], ["Be", 0.0125, 0.848, 0.7004], ["Sr", 0.5719, 0.4261, 0.7784], ["Sr", 0.022, 0.7881, 0.962], ["Sr", 0.1413, 0.1122, 0.4011], ["Sr", 0.5281, 0.0017, 0.507], ["Sr", 0.3242, 0.546, 0.8904], ["O", 0.603, 0.2394, 0.0646], ["Be", 0.3327, 0.7366, 0.7271], ["Be", 0.7798, 0.417, 0.3373], ["Sr", 0.4399, 0.1468, 0.9926], ["O", 0.7263, 0.5362, 0.3646], ["Sr", 0.7433, 0.7513, 0.0261], ["Be", 0.7847, 0.4447, 0.6309], ["Be", 0.7401, 0.2382, 0.7648], ["O", 0.3223, 0.2609, 0.3795], ["Sr", 0.1988, 0.9876, 0.7465], ["O", 0.3706, 0.8913, 0.462], ["O", 0.5074, 0.499, 0.9548], ["O", 0.365, 0.4087, 0.74], ["Be", 0.2253, 0.0494, 0.9762], ["O", 0.0823, 0.7651, 0.7745], ["Be", 0.1451, 0.53, 0.1122], ["O", 0.8029, 0.8351, 0.5041], ["O", 0.2649, 0.8162, 0.6539], ["Sr", 0.8974, 0.2716, 0.1909], ["Be", 0.006, 0.3722, 0.6726], ["Be", 0.146, 0.7494, 0.6636], ["Be", 0.6712, 0.6143, 0.2782], ["Sr", 0.9258, 0.5789, 0.2334], ["Be", 0.8014, 0.9835, 0.118], ["Be", 0.582, 0.926, 0.0831], ["O", 0.7609, 0.077, 0.0169], ["O", 0.0346, 0.6685, 0.4011], ["Be", 0.6034, 0.1039, 0.7545], ["Be", 0.4815, 0.6775, 0.1686], ["Be", 0.68, 0.2003, 0.9671], ["O", 0.0715, 0.2926, 0.5926], ["O", 0.3827, 0.7495, 0.2129], ["Sr", 0.7144, 0.6641, 0.5308], ["O", 0.2504, 0.7075, 0.4673], ["O", 0.4712, 0.1002, 0.3416], ["O", 0.6233, 0.9043, 0.9608], ["O", 0.6084, 0.1099, 0.8822], ["O", 0.212, 0.4536, 0.0318], ["O", 0.089, 0.6455, 0.0902], ["O", 0.6164, 0.9995, 0.6874], ["O", 0.7533, 0.546, 0.7062], ["O", 0.2004, 0.1157, 0.5891], ["O", 0.7245, 0.0213, 0.4154], ["Sr", 0.3542, 0.9553, 0.2723], ["Be", 0.107, 0.209, 0.083], ["O", 0.6358, 0.6534, 0.8628], ["Sr", 0.0827, 0.4659, 0.4436], ["Sr", 0.8159, 0.0028, 0.6202], ["Sr", 0.3073, 0.2871, 0.5813], ["O", 0.5419, 0.738, 0.603], ["O", 0.6267, 0.825, 0.3707], ["Sr", 0.3553, 0.8475, 0.0083], ["Sr", 0.2528, 0.339, 0.2055], ["O", 0.8251, 0.4528, 0.1166], ["O", 0.0969, 0.2024, 0.2111], ["O", 0.8888, 0.8953, 0.072], ["O", 0.6805, 0.9142, 0.1674], ["O", 0.0605, 0.8155, 0.5783], ["Sr", 0.0378, 0.0018, 0.1579], ["O", 0.4736, 0.9847, 0.1077], ["Sr", 0.6294, 0.4247, 0.1134], ["Sr", 0.5551, 0.8314, 0.7859], ["Be", 0.257, 0.6031, 0.5612], ["Be", 0.1124, 0.184, 0.6537], ["O", 0.3531, 0.6255, 0.6652], ["O", 0.6997, 0.3219, 0.3027], ["Sr", 0.4555, 0.7167, 0.4033], ["O", 0.6151, 0.2256, 0.7085], ["Be", 0.6809, 0.8173, 0.2531], ["O", 0.6968, 0.3657, 0.5739], ["Be", 0.7489, 0.6141, 0.8192], ["Be", 0.3759, 0.4911, 0.636], ["Sr", 0.6353, 0.1241, 0.2335], ["Be", 0.2904, 0.8201, 0.5251], ["O", 0.1459, 0.9232, 0.3006], ["O", 0.2912, 0.4817, 0.5299], ["O", 0.1007, 0.1612, 0.7771], ["O", 0.3235, 0.0235, 0.8973], ["O", 0.938, 0.0752, 0.4316], ["Be", 0.7204, 0.8919, 0.4282], ["Sr", 0.1868, 0.7094, 0.2637], ["O", 0.1345, 0.6235, 0.6077], ["Sr", 0.1701, 0.3126, 0.8798], ["Be", 0.5514, 0.6181, 0.9554], ["Sr", 0.8699, 0.2599, 0.5082]]}, "structure_after_r2scan": {"lattice_angstrom": [[11.956, -0.066, -0.01], [-0.066, 12.127, 0.153], [-0.01, 0.153, 11.988]], "sites_fractional": [["Be", 0.4764, 0.6171, 0.6258], ["O", 0.8428, 0.0564, 0.2287], ["Be", 0.4535, 0.2204, 0.3908], ["O", 0.8296, 0.1819, 0.7041], ["O", 0.7459, 0.2861, 0.8836], ["O", 0.0117, 0.2389, 0.0188], ["O", 0.7467, 0.7032, 0.2176], ["Be", 0.613, 0.274, 0.5903], ["Sr", 0.5518, 0.4279, 0.417], ["Be", 0.1041, 0.7067, 0.5], ["O", 0.9146, 0.4365, 0.6079], ["Sr", 0.9329, 0.1089, 0.8683], ["O", 0.4905, 0.4955, 0.6036], ["O", 0.2223, 0.1611, 0.0388], ["Sr", 0.9756, 0.5918, 0.7325], ["O", 0.5437, 0.5971, 0.2552], ["O", 0.8596, 0.6364, 0.8896], ["O", 0.0369, 0.4127, 0.7886], ["O", 0.5273, 0.6951, 0.0499], ["O", 0.524, 0.2346, 0.506], ["O", 0.9061, 0.3963, 0.3549], ["Sr", 0.9, 0.4094, 0.9416], ["O", 0.9485, 0.9409, 0.75], ["O", 0.1397, 0.5031, 0.2451], ["O", 0.1638, 0.9385, 0.0112], ["Be", 0.6662, 0.0196, 0.9427], ["Sr", 0.9634, 0.8601, 0.4029], ["O", 0.3802, 0.7483, 0.8376], ["Be", 0.8275, 0.053, 0.3572], ["Be", 0.0106, 0.8504, 0.6989], ["Sr", 0.5711, 0.4221, 0.7835], ["Sr", 0.0244, 0.7904, 0.9614], ["Sr", 0.1233, 0.1023, 0.4062], ["Sr", 0.5183, 0.0196, 0.5057], ["Sr", 0.3235, 0.5493, 0.898], ["O", 0.6057, 0.2395, 0.0636], ["Be", 0.3336, 0.7362, 0.7238], ["Be", 0.7786, 0.4137, 0.3374], ["Sr", 0.4387, 0.151, 0.9949], ["O", 0.7288, 0.5334, 0.3588], ["Sr", 0.7444, 0.7555, 0.0197], ["Be", 0.7893, 0.4443, 0.6366], ["Be", 0.7371, 0.2365, 0.7659], ["O", 0.3819, 0.3201, 0.3651], ["Sr", 0.2046, 0.9889, 0.7431], ["O", 0.3719, 0.8928, 0.4565], ["O", 0.5079, 0.4963, 0.9578], ["O", 0.346, 0.4042, 0.7546], ["Be", 0.2289, 0.045, 0.9785], ["O", 0.0837, 0.7697, 0.7729], ["Be", 0.143, 0.5323, 0.1142], ["O", 0.7943, 0.8357, 0.512], ["O", 0.267, 0.8174, 0.6495], ["Sr", 0.8994, 0.2683, 0.198], ["Be", 0.0095, 0.3707, 0.6733], ["Be", 0.1448, 0.7555, 0.6607], ["Be", 0.6718, 0.6144, 0.2754], ["Sr", 0.9241, 0.5746, 0.2299], ["Be", 0.8014, 0.9838, 0.1151], ["Be", 0.5847, 0.9262, 0.0816], ["O", 0.7555, 0.0753, 0.0156], ["O", 0.0285, 0.6731, 0.4012], ["Be", 0.5973, 0.1055, 0.7543], ["Be", 0.4802, 0.6776, 0.1675], ["Be", 0.6814, 0.1981, 0.9672], ["O", 0.0702, 0.2919, 0.5911], ["O", 0.3813, 0.7513, 0.2075], ["Sr", 0.7233, 0.6566, 0.5278], ["O", 0.2486, 0.709, 0.4654], ["O", 0.4543, 0.1113, 0.3346], ["O", 0.616, 0.9042, 0.9561], ["O", 0.6042, 0.1122, 0.8819], ["O", 0.2075, 0.4541, 0.0356], ["O", 0.0883, 0.646, 0.0885], ["O", 0.608, 0.0026, 0.6869], ["O", 0.7571, 0.5409, 0.7134], ["O", 0.2105, 0.1251, 0.5842], ["O", 0.7123, 0.016, 0.4122], ["Sr", 0.3461, 0.9597, 0.266], ["Be", 0.1131, 0.2094, 0.0914], ["O", 0.6396, 0.6504, 0.8644], ["Sr", 0.0768, 0.4715, 0.4492], ["Sr", 0.8104, 0.0031, 0.6195], ["Sr", 0.3228, 0.2929, 0.5713], ["O", 0.5456, 0.7159, 0.5963], ["O", 0.6332, 0.8128, 0.3647], ["Sr", 0.3675, 0.849, 0.0024], ["Sr", 0.2566, 0.351, 0.2118], ["O", 0.8289, 0.4441, 0.1175], ["O", 0.1056, 0.2057, 0.2216], ["O", 0.8921, 0.9023, 0.0656], ["O", 0.6849, 0.9096, 0.1628], ["O", 0.0588, 0.8234, 0.5748], ["Sr", 0.0398, 0.0069, 0.1499], ["O", 0.4803, 0.9885, 0.1106], ["Sr", 0.6318, 0.4204, 0.1187], ["Sr", 0.5636, 0.8219, 0.7742], ["Be", 0.2504, 0.605, 0.5646], ["Be", 0.1203, 0.188, 0.6514], ["O", 0.3483, 0.6231, 0.6677], ["O", 0.6985, 0.3186, 0.3046], ["Sr", 0.4563, 0.7213, 0.4005], ["O", 0.6111, 0.2282, 0.7104], ["Be", 0.6875, 0.8118, 0.248], ["O", 0.7008, 0.3703, 0.577], ["Be", 0.753, 0.6097, 0.8238], ["Be", 0.3574, 0.4872, 0.65], ["Sr", 0.6299, 0.1188, 0.2286], ["Be", 0.2899, 0.8207, 0.52], ["O", 0.1356, 0.9263, 0.3036], ["O", 0.272, 0.4811, 0.5429], ["O", 0.1054, 0.1579, 0.7743], ["O", 0.3245, 0.0291, 0.8947], ["O", 0.9249, 0.0757, 0.4379], ["Be", 0.7112, 0.8879, 0.4307], ["Sr", 0.184, 0.7123, 0.2609], ["O", 0.1287, 0.632, 0.609], ["Sr", 0.1792, 0.3077, 0.8774], ["Be", 0.5536, 0.6147, 0.957], ["Sr", 0.8693, 0.2622, 0.512]]}, "run_times": ["r²SCAN and HSE06 on the channel's crystal in our DFT code (8 atoms): 8 s on 16 vCPUs (Intel Xeon).", "melt, quench and vibrations of the glass with PET-MAD, 6 runs (120 atoms): 1,583 to 2,752 s each on 4 vCPUs (AMD EPYC, Intel Xeon).", "r²SCAN relaxation of the glass in our DFT code, 6 runs (120 atoms): 134 to 917 s each on 16 vCPUs (Intel Xeon).", "levels of the glass in our DFT code, once with HSE06 and twice with dielectric-dependent PBE0, 6 runs (120 atoms): 312 to 503 s each on 16 vCPUs (Intel Xeon).", "melt and quench of the insulator on the channel with PET-MAD, 10 runs (292 atoms): 798 to 3,548 s each on 16 vCPUs (AMD EPYC, Intel Xeon).", "r²SCAN relaxation of the stack in our DFT code, 10 runs (388 atoms): 260 to 775 s each on 16 vCPUs (Intel Xeon)."]}